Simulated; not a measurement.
{"step": "Mo(NH2)(PF3)* → Mo(NH)(PF3)* + H*", "face": "β-Mo₂N(001)", "about": "Part of a network of reactions for the thermal atomic layer deposition of Mo2N on itself. The slab was cut from the crystal at rev-vdW-DF2's lattice (a = 4.244, c = 7.987 Å), and is 10.3 Å thick, with its lowest 67% of atoms held and Mo and N outermost. In rev-vdW-DF2 it had the lowest surface energy of 12 endings with the film's own formula, of 8 low-index faces that aren't polar, each in its smallest cell. In rev-vdW-DF2's tests of this slab with Cl, CO and an adatom, a finer k-mesh than the energies' moved an energy of adsorption by up to 0.03 eV (1.3%), a wider cell (where the site was the same) by 0.01 eV (0.4%), and more held layers by 0.01 eV (0.6%), where the percentages are of those energies' mean size. In rev-vdW-DF2 3.5% of the bulk crystal's phonon modes are imaginary, down to 125i cm⁻¹, so it may distort, though this slab didn't. By that functional's static energies this ending would take up more N wherever the film is stable, so a lone fragment here binds to a face that would probably be partly covered. Vibrations are taken on a rigid slab, so by the reduced mass the stretch of a bond to one of its N, other than H's, can be a quarter or more too low. The film is taken to be this form of the crystal, though it may grow in another, or be amorphous.", "method": "Plane-wave PAW DFT in our DFT code. rev-vdW-DF2 made the structures and vibrations, from starts that learned potentials proposed, and r²SCAN+rVV10, optB88-vdW and RPBE are single points on those structures. optB88-vdW is close kin to rev-vdW-DF2, so their agreement shows little, and RPBE has no dispersion, so it binds large fragments too weakly. A star marks what is adsorbed. Each fragment is alone in its cell on a clean face, where a film that grows is crowded and rough. Energies are electronic, with no zero-point energy unless they say so. The slab is Mo72N36, with its lowest 72 atoms held, in a cell of 1.08 nm² by 27.5 Å, with a dipole correction. Its k-mesh is 2×2 shifted for structures and 3×3 shifted for energies, which are extrapolated from a Gaussian smearing of 0.2 eV. Each energy had a search for lower electronic states. rev-vdW-DF2's also tested for a magnet, and the other methods have spin only where it found one. Wavenumbers are with the slab held still, so by the reduced mass the stretch of a bond to one of its atoms is too low, by up to about half where that atom is much the lighter. Reactants and products are each at their lowest found, and apart, from runs that aren't among those timed here. Atoms count as bonded within 1.22 times the sum of their covalent radii plus 0.1 Å, and hollows of different stacking aren't told apart.", "search": "The learned potential PET-MAD began 18 scans and 40 guesses with the bonds half made, and refined the lowest, which it also tried at 24 other places. Another learned potential climbed from 32 copies of the lowest tops. DFT tried 5 of the lowest paths, and a lower one may exist. Moves between sites and conformers are taken to be faster than the step. One calculator jumped between all these structures, which is the likely cause of any warning on its trajectory's energy.", "known_errors": ["Against 15 barriers of small molecules on Ru, Rh, Ir and NiAl, derived from measurements (three are those of functionals that match molecular beams, one of them RPBE), the mean absolute error was 0.41 eV (46% of the mean size) in rev-vdW-DF2, 0.50 (55%) in r²SCAN+rVV10, 0.35 (39%) in optB88-vdW and 0.16 (18%) in RPBE. On average rev-vdW-DF2 put the 7 from the gas 0.56 eV (77%) too low, the 5 splittings on the surface 0.29 eV (31%) too low and the 3 recombinations 0.28 eV (22%) too high. In rev-vdW-DF2, 29 differences between them of over 0.2 eV (0.87 on average) were 58% off, and 86% had the right sign. So rev-vdW-DF2 missed our pass mark (0.2 eV and 25%, with differences under 50% off and 85% right in sign). RPBE met it. Trends between faces are barely tested. No measured case had a halogen, a precursor or a large ligand, or was on Mo or a silicide.", "In all 26 whole reactions that were checked against tabulated enthalpies (of metal halides, carbonyls and RuO₄), all four methods put the way from the gaseous precursor to the film too far uphill, by a mean 1.6 to 1.9 eV a molecule (47% to 57% of the mean size). Their spread doesn't show this error, and how it's shared among the steps is unknown.", "A random 162 steps were searched again on PET-MAD alone, about three times as hard and from another seed. In rev-vdW-DF2 its top was over 0.1 eV lower (about 14% of a typical barrier) in 24, and that much higher in 11. Only 10 of the lower ones were converged saddles that lead to the products, and those were at most 0.5 eV lower.", "As a test of the program alone, VASP made r²SCAN+rVV10 single points on the same structures for 1099 steps of smaller fragments without spin. Its barriers differed from our DFT code's by a mean 0.004 eV (0.6% of their mean size), and by at most 0.03."], "outcome": "The top is a saddle that was converged on DFT's forces, with a negative curvature along its mode. DFT relaxations from its two sides gave the structures before and after it. Those could stop at 0.05 eV/Å, so either may be a shelf and no true minimum.", "top_above_the_reactants_eV": {"rev-vdW-DF2": 1.24, "r²SCAN+rVV10": 1.18, "optB88-vdW": 1.26, "RPBE": 1.58, "range": "0.40 eV, 30% of their mean size (0.08 eV without RPBE)"}, "reaction_energy_eV": {"rev-vdW-DF2": -0.02, "r²SCAN+rVV10": -0.1, "optB88-vdW": -0.01, "RPBE": 0.37, "range": "0.47 eV, 376% of their mean size (0.09 eV without RPBE)", "signs": "differ, but only by RPBE's"}, "rates": {"about": "By transition-state theory, at kT/h over the highest in free energy of the top and the two sides, with no tunnelling, diffusion or count of equivalent paths. Where two fragments meet, a constant is per site, and is to be multiplied by both coverages. The adsorbate's atoms vibrate harmonically on a rigid slab, with imaginary modes and those under 50 cm⁻¹ raised to that, which understates the entropy of what is loosely bound.", "°C": [200, 300, 400], "forward": {"rev-vdW-DF2_zero_point_change_to_the_top_eV": -0.2, "rev-vdW-DF2_prefactor_over_the_top_at_300_°C_per_s": "9.6e+11", "log10_rate_constant_per_s": {"rev-vdW-DF2": [0.8, 2.8, 4.2], "r²SCAN+rVV10": [1.5, 3.4, 4.7], "optB88-vdW": [0.6, 2.6, 4.1], "RPBE": [-2.8, -0.2, 1.7], "range": [4.3, 3.6, 3.0], "range_without_RPBE": [0.9, 0.8, 0.6]}}, "backward": {"rev-vdW-DF2_zero_point_change_to_the_top_eV": -0.01, "rev-vdW-DF2_prefactor_over_the_top_at_300_°C_per_s": "1.1e+13", "log10_rate_constant_per_s": {"rev-vdW-DF2": [-0.3, 2.0, 3.7], "r²SCAN+rVV10": [-0.5, 1.9, 3.6], "optB88-vdW": [-0.4, 2.0, 3.7], "RPBE": [0.2, 2.5, 4.1], "range": [0.7, 0.6, 0.5], "range_without_RPBE": [0.2, 0.1, 0.1]}}}, "in_rev-vdW-DF2": {"apart": {"Mo(NH2)(PF3)*": "Mo to 4 Mo; P to 1 Mo; N to 1 Mo", "Mo(NH)(PF3)*": "Mo to 4 Mo and 1 N; F to 1 Mo (×2); P to 2 Mo; N to 2 Mo", "H*": "H to 4 Mo"}, "along_the_path": {"before": {"eV_against_the_top_on_the_structures_mesh": -1.14, "parting_N6–H8_Å": 1.02, "bonded": "Mo to 3 Mo and 1 N; F to 1 Mo (×2); P to 2 Mo; N to 1 Mo"}, "top": {"eV_against_the_top_on_the_structures_mesh": 0.0, "parting_N6–H8_Å": 1.32, "bonded": "Mo to 4 Mo and 1 N; F to 1 Mo (×2); P to 2 Mo; N to 2 Mo; H to 1 Mo"}, "after": {"eV_against_the_top_on_the_structures_mesh": -1.1, "parting_N6–H8_Å": 2.5, "bonded": "Mo to 4 Mo and 1 N; F to 1 Mo (×2); P to 2 Mo; N to 2 Mo; H to 2 Mo"}}, "at_the_top": {"bonds_to_the_slab_Å": {"Mo1–N(s)": [2.02], "Mo1–Mo(s)": [2.53, 2.61, 3.07, 3.13], "F2–Mo(s)": [2.35], "P3–Mo(s)": [2.96, 3.02], "F4–Mo(s)": [2.29], "N6–Mo(s)": [2.21, 2.4], "H8–Mo(s)": [1.96]}, "own_bonds_Å": {"Mo1–P3": 2.3, "F2–P3": 1.71, "P3–F4": 1.73, "P3–F5": 1.62, "Mo1–N6": 2.14, "N6–H7": 1.03, "N6–H8": 1.32}, "bader_charge_e": -0.96, "bader_charges_e": {"Mo1": 0.65, "F2": -0.79, "P3": 1.56, "F4": -0.79, "F5": -0.79, "N6": -1.24, "H7": 0.36, "H8": 0.06}, "work_function_eV": {"clean": 4.15, "with_it": 4.2}, "d_band_centre_of_the_bonded_atoms_when_clean_eV": -0.3, "largest_move_of_a_slab_atom_Å": 0.43, "wavenumbers_cm-1": "1181i 73 102 120 122 133 150 209 249 262 286 325 347 353 455 471 476 538 543 702 715 854 1356 3340", "structure_Å": "Mo1 0.00 0.00 1.52; F2 -3.50 -1.24 1.95; P3 -2.24 -0.08 2.06; F4 -3.50 1.10 1.96; F5 -2.38 -0.09 3.67; N6 2.14 0.08 1.49; H7 2.64 0.22 2.38; H8 3.19 -0.50 0.91; Mo(s) -1.05 1.44 -0.27; Mo(s) 2.03 -1.53 -0.30; N(s) 0.54 -0.09 -0.43; Mo(s) 2.05 1.48 -0.21; Mo(s) -1.09 -1.63 -0.19; Mo(s) -4.00 -1.56 -0.32; Mo(s) -3.95 1.38 -0.26"}}, "run_times": ["a search for a fragment's poses with the learned potential PET-MAD (116 atoms): 1,366 s on 16 vCPUs (AMD EPYC).", "a search for a step's saddles with the learned potential PET-MAD (116 atoms): 3,512 s on 16 vCPUs (Intel Xeon).", "rev-vdW-DF2 search for a saddle and its ends in our DFT code, with the learned potential PET-MAD choosing the steps, 2 runs (116 atoms): 1,151 to 2,817 s each on 16 vCPUs (AMD EPYC, Intel Xeon).", "rev-vdW-DF2 relaxation of a slab in our DFT code (108 atoms): 56 s on 16 vCPUs (AMD EPYC).", "rev-vdW-DF2 single point on a slab in our DFT code, with a search for lower electronic states, 3 runs (108 to 116 atoms): 31 to 1,487 s each on 16 vCPUs (AMD EPYC, Intel Xeon).", "r²SCAN+rVV10 single point on a slab in our DFT code, with a search for lower electronic states, 2 runs (108 to 116 atoms): 227 to 519 s each on 16 vCPUs (AMD EPYC, Intel Xeon).", "optB88-vdW single point on a slab in our DFT code, with a search for lower electronic states, 2 runs (108 to 116 atoms): 95 to 105 s each on 16 vCPUs (AMD EPYC, Intel Xeon).", "RPBE single point on a slab in our DFT code, with a search for lower electronic states, 2 runs (108 to 116 atoms): 88 to 122 s each on 16 vCPUs (AMD EPYC, Intel Xeon).", "searches for saddles and their ends with a learned potential, and not DFT (116 atoms): 20 s on one shared H100.", "rev-vdW-DF2 force constants of an adsorbate by finite differences in our DFT code, 2 runs (116 atoms): 541 to 927 s each on 16 vCPUs (Intel Xeon)."]}